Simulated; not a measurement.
{"formula": "NdPuZn2Sb2O2", "space_group": "P4mm", "property": "band gap", "method": {"name": "HSE06, without phonons or spin–orbit coupling", "program": "our DFT code", "known_error": "We have no test on such magnets, and in our tests on four magnetic dioxides of actinides HSE06 missed the measured gap by 0.3 eV on average."}, "notes": ["Whether the gap is direct is judged in the zone of the magnetic cell, which is twice as large as the crystal's primitive cell and folds its bands.", "Spin–orbit coupling, which is left out, splits the 5f bands of plutonium, and may change this gap markedly.", "Real 4f levels can lie within the gap, and absorb light below it.", "HSE06 with spin–orbit coupling isn't set up here for magnets.", "The remaining notes are on the crystal's structure and ground state.", "Nd is calculated as trivalent, with its 4f electrons held in the core, so their moment and levels are left out. Its PAW file is pslibrary's, regenerated with an added f projector that was set by agreement with VASP.", "A partly filled 5f shell has several states in r²SCAN, and a calculation can end in one that is up to 0.1 eV per atom above the lowest, with another gap and another ranking of the magnetic orders.", "r²SCAN puts the filled 5f levels of plutonium too high and the empty ones too low, so the real gap may be much wider than r²SCAN's. Spin–orbit coupling, which is left out, splits the 5f bands of plutonium, and may change the band gap markedly.", "r²SCAN can choose the wrong magnetic order, or give one to a crystal that really has none."], "caution": "Some of these results are doubtful; see the notes after them.", "structure": {"cell": {"a": 4.163, "c": 9.534}, "sites": [["Nd", "1a", 0, 0, 0], ["Pu", "1b", 0.5, 0.5, 0.2345], ["Zn", "2c", 0.5, 0, 0.6203], ["Sb", "1a", 0, 0, 0.4404], ["Sb", "1b", 0.5, 0.5, 0.805], ["O", "2c", 0.5, 0, 0.1223]], "relaxed_in": "r²SCAN", "starting_structure": "a calculated one from the Open Quantum Materials Database"}, "values": {"band_gap_eV": 0.74, "gap_type": "direct", "least_direct_gap_eV": 0.74, "band_gap_with_spin_orbit_eV": null}, "ground_state": {"method": "r²SCAN", "program": "our DFT code", "energy_above_hull_meV_per_atom": 7, "band_gap_eV": 0.34, "magnetic_order_without_4f_moments": "antiferromagnetic"}, "notes_on_the_results": {"notes": ["HSE06's state is the lower of two that were found with the d or f orbitals filled differently, by 3 meV per atom.", "The remaining notes are on the crystal's structure and ground state.", "The ground state's moments on plutonium are the spins alone, without the orbital moments that spin–orbit coupling brings. The real moments on plutonium, and their order, may be quite different, or they may vanish.", "A further run in VASP shows that spin–orbit coupling may open, close or invert a gap in the ground state."]}, "run_times": {"this_property": ["Our DFT code, HSE06 single point with band energies, 2 runs (16 atoms, 32 k-points, bands at 5 k-points, spin-polarised): 8.9 to 30 min each on 16 vCPUs (Intel Xeon).", "Our DFT code, PBEsol+U single point, 2 runs (16 atoms, 9 k-points, spin-polarised): 18 to 20 s each on 4 vCPUs (Intel Xeon).", "Our DFT code, PBEsol+U search for the lowest filling of the orbitals (16 atoms, 9 k-points, spin-polarised, light settings): 4.7 min on 4 vCPUs (Intel Xeon).", "Together these used 11 vCPU-hours."]}}